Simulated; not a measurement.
{"formula": "YSnF7", "space_group": "P2_1/c", "property": "shifts of the vibrations at Γ with pressure", "method": {"name": "harmonic modes at Γ, from force constants by perturbation theory in r²SCAN, in cells with 2% less and more volume, with the shape and atoms relaxed", "program": "The DFT code, with our own scripts for the modes and their slopes", "known_error": "In our tests on 14 insulators without moments, half of 62 measured slopes, all under 10 cm⁻¹ per GPa, were met within 0.4, and nine in ten within 1.1."}, "notes": ["A Grüneisen parameter is −d ln ν/d ln V, and a slope is that times the frequency over the bulk modulus, both at zero pressure and 0 K.", "In our tests, two codes' Grüneisen parameters differed by up to 0.15 for lines above 170 cm⁻¹, and mostly by up to 0.4 for those from 90 to 150, and none under 90 was compared. For a line near 90 cm⁻¹ that pressure softens fast, they were −5.9 and −4.4.", "Polar modes are taken at their transverse frequencies.", "The cell's angles change too, so the axes' changes needn't add up to the volume's.", "The values leave out spin–orbit coupling.", "The remaining notes are on the crystal's structure and ground state.", "The gap of a halide in r²SCAN is typically 25 to 35% too narrow, by our tests."], "caution": "Some of these results are doubtful; see the notes after them.", "structure": {"cell": {"a": 8.868, "b": 5.563, "c": 11.966, "beta": 117.62}, "sites": [["Y", "4e", 0.1866, 0.2416, 0.2654], ["Sn", "4e", 0.2719, 0.7433, 0.0431], ["F", "4e", 0.0226, 0.7415, 0.9462], ["F", "4e", 0.0327, 0.5864, 0.7332], ["F", "4e", 0.2558, 0.5448, 0.1741], ["F", "4e", 0.2723, 0.0252, 0.1426], ["F", "4e", 0.2782, 0.055, 0.4553], ["F", "4e", 0.2908, 0.5492, 0.4171], ["F", "4e", 0.479, 0.2268, 0.3605]], "relaxed_in": "r²SCAN", "starting_structure": "a calculated one from the Materials Project"}, "values": {"highest_mode_slope_cm-1_per_GPa": 8.7, "highest_mode_gruneisen_parameter": 0.69, "least_gruneisen_parameter_of_modes_from_50_cm-1": null, "modes": [{"frequency_cm-1": 62, "symmetry": "Bg", "allowed_in": "Raman", "gruneisen_parameter": null, "slope_cm-1_per_GPa": null, "kinetic_energy_and_motion": "F 82%"}, {"frequency_cm-1": 69, "symmetry": "Ag", "allowed_in": "Raman", "gruneisen_parameter": -0.9, "slope_cm-1_per_GPa": -1.2, "kinetic_energy_and_motion": "F 58%, Sn 30%"}, {"frequency_cm-1": 70, "symmetry": "Au", "allowed_in": "infrared", "gruneisen_parameter": null, "slope_cm-1_per_GPa": null, "kinetic_energy_and_motion": "F 85%"}, {"frequency_cm-1": 73, "symmetry": "Bg", "allowed_in": "Raman", "gruneisen_parameter": -3.1, "slope_cm-1_per_GPa": -4.5, "kinetic_energy_and_motion": "F 93%"}, {"frequency_cm-1": 78, "symmetry": "Ag", "allowed_in": "Raman", "gruneisen_parameter": -1.1, "slope_cm-1_per_GPa": -1.7, "kinetic_energy_and_motion": "F 65%, Sn 26%"}, {"frequency_cm-1": 84, "symmetry": "Bg", "allowed_in": "Raman", "gruneisen_parameter": -0.2, "slope_cm-1_per_GPa": -0.3, "kinetic_energy_and_motion": "F 50%, Sn 33%, Y 17%"}, {"frequency_cm-1": 89, "symmetry": "Bu", "allowed_in": "infrared", "gruneisen_parameter": 0.0, "slope_cm-1_per_GPa": 0.0, "kinetic_energy_and_motion": "F 61%, Sn 38%"}, {"frequency_cm-1": 95, "symmetry": "Ag", "allowed_in": "Raman", "gruneisen_parameter": 0.2, "slope_cm-1_per_GPa": 0.4, "kinetic_energy_and_motion": "F 67%, Y 18%, Sn 16%"}, {"frequency_cm-1": 96, "symmetry": "Bg", "allowed_in": "Raman", "gruneisen_parameter": 0.9, "slope_cm-1_per_GPa": 1.7, "kinetic_energy_and_motion": "F 71%, Y 17%"}, {"frequency_cm-1": 99, "symmetry": "Au", "allowed_in": "infrared", "gruneisen_parameter": 1.3, "slope_cm-1_per_GPa": 2.5, "kinetic_energy_and_motion": "F 63%, Sn 24%"}, {"frequency_cm-1": 104, "symmetry": "Ag", "allowed_in": "Raman", "gruneisen_parameter": -0.1, "slope_cm-1_per_GPa": -0.1, "kinetic_energy_and_motion": "F 73%, Sn 18%"}, {"frequency_cm-1": 106, "symmetry": "Bu", "allowed_in": "infrared", "gruneisen_parameter": 4.3, "slope_cm-1_per_GPa": 8.8, "kinetic_energy_and_motion": "F 91%"}, {"frequency_cm-1": 110, "symmetry": "Bg", "allowed_in": "Raman", "gruneisen_parameter": 1.2, "slope_cm-1_per_GPa": 2.6, "kinetic_energy_and_motion": "F 41%, Sn 33%, Y 26%"}, {"frequency_cm-1": 117, "symmetry": "Bu", "allowed_in": "infrared", "gruneisen_parameter": -0.8, "slope_cm-1_per_GPa": -1.9, "kinetic_energy_and_motion": "F 94%"}, {"frequency_cm-1": 119, "symmetry": "Ag", "allowed_in": "Raman", "gruneisen_parameter": 1.5, "slope_cm-1_per_GPa": 3.4, "kinetic_energy_and_motion": "F 67%, Sn 19%"}, {"frequency_cm-1": 123, "symmetry": "Au", "allowed_in": "infrared", "gruneisen_parameter": 2.7, "slope_cm-1_per_GPa": 6.4, "kinetic_energy_and_motion": "F 69%, Sn 19%"}, {"frequency_cm-1": 126, "symmetry": "Ag", "allowed_in": "Raman", "gruneisen_parameter": -0.2, "slope_cm-1_per_GPa": -0.4, "kinetic_energy_and_motion": "F 77%"}, {"frequency_cm-1": 126, "symmetry": "Bg", "allowed_in": "Raman", "gruneisen_parameter": 0.8, "slope_cm-1_per_GPa": 1.9, "kinetic_energy_and_motion": "F 69%, Sn 24%"}, {"frequency_cm-1": 129, "symmetry": "Au", "allowed_in": "infrared", "gruneisen_parameter": 0.0, "slope_cm-1_per_GPa": 0.0, "kinetic_energy_and_motion": "F 81%, Sn 18%"}, {"frequency_cm-1": 134, "symmetry": "Ag", "allowed_in": "Raman", "gruneisen_parameter": 2.6, "slope_cm-1_per_GPa": 6.8, "kinetic_energy_and_motion": "F 76%"}, {"frequency_cm-1": 145, "symmetry": "Ag", "allowed_in": "Raman", "gruneisen_parameter": 1.1, "slope_cm-1_per_GPa": 3.0, "kinetic_energy_and_motion": "F 71%, Sn 16%"}, {"frequency_cm-1": 146, "symmetry": "Bu", "allowed_in": "infrared", "gruneisen_parameter": -0.7, "slope_cm-1_per_GPa": -2.1, "kinetic_energy_and_motion": "F 95%"}, {"frequency_cm-1": 148, "symmetry": "Bg", "allowed_in": "Raman", "gruneisen_parameter": 0.2, "slope_cm-1_per_GPa": 0.5, "kinetic_energy_and_motion": "F 71%, Y 18%"}, {"frequency_cm-1": 151, "symmetry": "Au", "allowed_in": "infrared", "gruneisen_parameter": 0.2, "slope_cm-1_per_GPa": 0.5, "kinetic_energy_and_motion": "F 82%"}, {"frequency_cm-1": 152, "symmetry": "Au", "allowed_in": "infrared", "gruneisen_parameter": 0.3, "slope_cm-1_per_GPa": 1.0, "kinetic_energy_and_motion": "F 80%, Sn 16%"}, {"frequency_cm-1": 154, "symmetry": "Bg", "allowed_in": "Raman", "gruneisen_parameter": 0.2, "slope_cm-1_per_GPa": 0.6, "kinetic_energy_and_motion": "F 54%, Sn 35%"}, {"frequency_cm-1": 156, "symmetry": "Bu", "allowed_in": "infrared", "gruneisen_parameter": 0.1, "slope_cm-1_per_GPa": 0.1, "kinetic_energy_and_motion": "F 70%, Y 20%"}, {"frequency_cm-1": 157, "symmetry": "Ag", "allowed_in": "Raman", "gruneisen_parameter": 0.3, "slope_cm-1_per_GPa": 0.8, "kinetic_energy_and_motion": "F 63%, Y 28%"}, {"frequency_cm-1": 159, "symmetry": "Au", "allowed_in": "infrared", "gruneisen_parameter": 0.9, "slope_cm-1_per_GPa": 2.9, "kinetic_energy_and_motion": "F 81%"}, {"frequency_cm-1": 167, "symmetry": "Bu", "allowed_in": "infrared", "gruneisen_parameter": -0.3, "slope_cm-1_per_GPa": -0.9, "kinetic_energy_and_motion": "F 87%"}, {"frequency_cm-1": 168, "symmetry": "Au", "allowed_in": "infrared", "gruneisen_parameter": -0.4, "slope_cm-1_per_GPa": -1.2, "kinetic_energy_and_motion": "F 88%"}, {"frequency_cm-1": 172, "symmetry": "Bg", "allowed_in": "Raman", "gruneisen_parameter": 0.63, "slope_cm-1_per_GPa": 2.1, "kinetic_energy_and_motion": "F 72%"}, {"frequency_cm-1": 173, "symmetry": "Bu", "allowed_in": "infrared", "gruneisen_parameter": 0.04, "slope_cm-1_per_GPa": 0.1, "kinetic_energy_and_motion": "F 83%"}, {"frequency_cm-1": 174, "symmetry": "Ag", "allowed_in": "Raman", "gruneisen_parameter": 0.76, "slope_cm-1_per_GPa": 2.6, "kinetic_energy_and_motion": "F 47%, Y 45%"}, {"frequency_cm-1": 177, "symmetry": "Au", "allowed_in": "infrared", "gruneisen_parameter": 0.4, "slope_cm-1_per_GPa": 1.4, "kinetic_energy_and_motion": "F 55%, Y 42%"}, {"frequency_cm-1": 181, "symmetry": "Au", "allowed_in": "infrared", "gruneisen_parameter": 0.38, "slope_cm-1_per_GPa": 1.3, "kinetic_energy_and_motion": "F 77%, Y 18%"}, {"frequency_cm-1": 183, "symmetry": "Bu", "allowed_in": "infrared", "gruneisen_parameter": 0.55, "slope_cm-1_per_GPa": 2.0, "kinetic_energy_and_motion": "F 86%"}, {"frequency_cm-1": 187, "symmetry": "Au", "allowed_in": "infrared", "gruneisen_parameter": 0.71, "slope_cm-1_per_GPa": 2.6, "kinetic_energy_and_motion": "F 63%, Y 31%"}, {"frequency_cm-1": 189, "symmetry": "Ag", "allowed_in": "Raman", "gruneisen_parameter": -0.04, "slope_cm-1_per_GPa": -0.1, "kinetic_energy_and_motion": "F 79%"}, {"frequency_cm-1": 193, "symmetry": "Bg", "allowed_in": "Raman", "gruneisen_parameter": 0.67, "slope_cm-1_per_GPa": 2.5, "kinetic_energy_and_motion": "F 65%, Y 29%"}, {"frequency_cm-1": 196, "symmetry": "Bu", "allowed_in": "infrared", "gruneisen_parameter": 0.86, "slope_cm-1_per_GPa": 3.3, "kinetic_energy_and_motion": "F 62%, Y 33%"}, {"frequency_cm-1": 199, "symmetry": "Bg", "allowed_in": "Raman", "gruneisen_parameter": 1.03, "slope_cm-1_per_GPa": 4.0, "kinetic_energy_and_motion": "F 84%, Y 16%"}, {"frequency_cm-1": 200, "symmetry": "Bu", "allowed_in": "infrared", "gruneisen_parameter": 1.0, "slope_cm-1_per_GPa": 3.9, "kinetic_energy_and_motion": "F 48%, Y 47%"}, {"frequency_cm-1": 202, "symmetry": "Ag", "allowed_in": "Raman", "gruneisen_parameter": 0.17, "slope_cm-1_per_GPa": 0.7, "kinetic_energy_and_motion": "F 93%"}, {"frequency_cm-1": 204, "symmetry": "Bg", "allowed_in": "Raman", "gruneisen_parameter": 0.16, "slope_cm-1_per_GPa": 0.6, "kinetic_energy_and_motion": "F 87%"}, {"frequency_cm-1": 206, "symmetry": "Ag", "allowed_in": "Raman", "gruneisen_parameter": 0.99, "slope_cm-1_per_GPa": 4.0, "kinetic_energy_and_motion": "F 84%"}, {"frequency_cm-1": 211, "symmetry": "Bu", "allowed_in": "infrared", "gruneisen_parameter": 0.79, "slope_cm-1_per_GPa": 3.2, "kinetic_energy_and_motion": "F 83%"}, {"frequency_cm-1": 213, "symmetry": "Au", "allowed_in": "infrared", "gruneisen_parameter": 1.1, "slope_cm-1_per_GPa": 4.6, "kinetic_energy_and_motion": "F 79%, Y 15%"}, {"frequency_cm-1": 223, "symmetry": "Bu", "allowed_in": "infrared", "gruneisen_parameter": 0.03, "slope_cm-1_per_GPa": 0.1, "kinetic_energy_and_motion": "F 63%, Y 31%"}, {"frequency_cm-1": 228, "symmetry": "Au", "allowed_in": "infrared", "gruneisen_parameter": 0.42, "slope_cm-1_per_GPa": 1.9, "kinetic_energy_and_motion": "F 82%"}, {"frequency_cm-1": 230, "symmetry": "Ag", "allowed_in": "Raman", "gruneisen_parameter": 1.21, "slope_cm-1_per_GPa": 5.4, "kinetic_energy_and_motion": "F 73%, Y 25%"}, {"frequency_cm-1": 232, "symmetry": "Bg", "allowed_in": "Raman", "gruneisen_parameter": 1.37, "slope_cm-1_per_GPa": 6.2, "kinetic_energy_and_motion": "F 70%, Y 22%"}, {"frequency_cm-1": 241, "symmetry": "Bu", "allowed_in": "infrared", "gruneisen_parameter": 0.16, "slope_cm-1_per_GPa": 0.8, "kinetic_energy_and_motion": "F 67%, Sn 26%"}, {"frequency_cm-1": 248, "symmetry": "Au", "allowed_in": "infrared", "gruneisen_parameter": 0.76, "slope_cm-1_per_GPa": 3.7, "kinetic_energy_and_motion": "F 80%"}, {"frequency_cm-1": 249, "symmetry": "Bg", "allowed_in": "Raman", "gruneisen_parameter": 0.87, "slope_cm-1_per_GPa": 4.2, "kinetic_energy_and_motion": "F 86%"}, {"frequency_cm-1": 251, "symmetry": "Au", "allowed_in": "infrared", "gruneisen_parameter": 0.91, "slope_cm-1_per_GPa": 4.5, "kinetic_energy_and_motion": "F 45%, Y 38%, Sn 17%"}, {"frequency_cm-1": 253, "symmetry": "Bg", "allowed_in": "Raman", "gruneisen_parameter": 1.02, "slope_cm-1_per_GPa": 5.0, "kinetic_energy_and_motion": "F 92%"}, {"frequency_cm-1": 255, "symmetry": "Ag", "allowed_in": "Raman", "gruneisen_parameter": 0.59, "slope_cm-1_per_GPa": 2.9, "kinetic_energy_and_motion": "F 75%, Sn 24%"}, {"frequency_cm-1": 258, "symmetry": "Bu", "allowed_in": "infrared", "gruneisen_parameter": 1.1, "slope_cm-1_per_GPa": 5.5, "kinetic_energy_and_motion": "F 74%, Y 17%"}, {"frequency_cm-1": 259, "symmetry": "Au", "allowed_in": "infrared", "gruneisen_parameter": -0.28, "slope_cm-1_per_GPa": -1.4, "kinetic_energy_and_motion": "F 76%, Sn 16%"}, {"frequency_cm-1": 259, "symmetry": "Ag", "allowed_in": "Raman", "gruneisen_parameter": 1.16, "slope_cm-1_per_GPa": 5.8, "kinetic_energy_and_motion": "F 98%"}, {"frequency_cm-1": 261, "symmetry": "Bu", "allowed_in": "infrared", "gruneisen_parameter": 0.55, "slope_cm-1_per_GPa": 2.8, "kinetic_energy_and_motion": "F 77%, Sn 16%"}, {"frequency_cm-1": 265, "symmetry": "Bg", "allowed_in": "Raman", "gruneisen_parameter": 0.08, "slope_cm-1_per_GPa": 0.4, "kinetic_energy_and_motion": "F 83%"}, {"frequency_cm-1": 276, "symmetry": "Bu", "allowed_in": "infrared", "gruneisen_parameter": 1.2, "slope_cm-1_per_GPa": 6.5, "kinetic_energy_and_motion": "F 69%, Y 19%"}, {"frequency_cm-1": 276, "symmetry": "Au", "allowed_in": "infrared", "gruneisen_parameter": 0.73, "slope_cm-1_per_GPa": 3.9, "kinetic_energy_and_motion": "F 84%"}, {"frequency_cm-1": 277, "symmetry": "Ag", "allowed_in": "Raman", "gruneisen_parameter": 0.15, "slope_cm-1_per_GPa": 0.8, "kinetic_energy_and_motion": "F 98%"}, {"frequency_cm-1": 286, "symmetry": "Bu", "allowed_in": "infrared", "gruneisen_parameter": 1.21, "slope_cm-1_per_GPa": 6.8, "kinetic_energy_and_motion": "F 70%, Y 17%"}, {"frequency_cm-1": 289, "symmetry": "Bg", "allowed_in": "Raman", "gruneisen_parameter": 0.5, "slope_cm-1_per_GPa": 2.8, "kinetic_energy_and_motion": "F 65%, Y 19%, Sn 15%"}, {"frequency_cm-1": 294, "symmetry": "Ag", "allowed_in": "Raman", "gruneisen_parameter": 0.04, "slope_cm-1_per_GPa": 0.2, "kinetic_energy_and_motion": "F 95%"}, {"frequency_cm-1": 297, "symmetry": "Ag", "allowed_in": "Raman", "gruneisen_parameter": 0.84, "slope_cm-1_per_GPa": 4.8, "kinetic_energy_and_motion": "F 50%, Y 32%, Sn 18%"}, {"frequency_cm-1": 297, "symmetry": "Bg", "allowed_in": "Raman", "gruneisen_parameter": 0.17, "slope_cm-1_per_GPa": 1.0, "kinetic_energy_and_motion": "F 67%, Y 28%"}, {"frequency_cm-1": 301, "symmetry": "Au", "allowed_in": "infrared", "gruneisen_parameter": 0.29, "slope_cm-1_per_GPa": 1.7, "kinetic_energy_and_motion": "F 86%"}, {"frequency_cm-1": 301, "symmetry": "Bg", "allowed_in": "Raman", "gruneisen_parameter": 0.56, "slope_cm-1_per_GPa": 3.3, "kinetic_energy_and_motion": "F 73%, Sn 16%"}, {"frequency_cm-1": 309, "symmetry": "Bu", "allowed_in": "infrared", "gruneisen_parameter": -0.28, "slope_cm-1_per_GPa": -1.7, "kinetic_energy_and_motion": "F 97%"}, {"frequency_cm-1": 313, "symmetry": "Au", "allowed_in": "infrared", "gruneisen_parameter": 0.82, "slope_cm-1_per_GPa": 5.0, "kinetic_energy_and_motion": "F 65%, Y 28%"}, {"frequency_cm-1": 316, "symmetry": "Bg", "allowed_in": "Raman", "gruneisen_parameter": 0.46, "slope_cm-1_per_GPa": 2.8, "kinetic_energy_and_motion": "F 85%"}, {"frequency_cm-1": 327, "symmetry": "Ag", "allowed_in": "Raman", "gruneisen_parameter": 0.65, "slope_cm-1_per_GPa": 4.2, "kinetic_energy_and_motion": "F 52%, Y 35%"}, {"frequency_cm-1": 401, "symmetry": "Au", "allowed_in": "infrared", "gruneisen_parameter": 0.5, "slope_cm-1_per_GPa": 3.9, "kinetic_energy_and_motion": "F 93%"}, {"frequency_cm-1": 401, "symmetry": "Ag", "allowed_in": "Raman", "gruneisen_parameter": 0.49, "slope_cm-1_per_GPa": 3.9, "kinetic_energy_and_motion": "F 93%"}, {"frequency_cm-1": 439, "symmetry": "Bu", "allowed_in": "infrared", "gruneisen_parameter": 0.6, "slope_cm-1_per_GPa": 5.1, "kinetic_energy_and_motion": "F 94%"}, {"frequency_cm-1": 452, "symmetry": "Bg", "allowed_in": "Raman", "gruneisen_parameter": 0.47, "slope_cm-1_per_GPa": 4.1, "kinetic_energy_and_motion": "F 92%"}, {"frequency_cm-1": 463, "symmetry": "Ag", "allowed_in": "Raman", "gruneisen_parameter": 0.88, "slope_cm-1_per_GPa": 8.0, "kinetic_energy_and_motion": "F 100%; stretches Sn–F"}, {"frequency_cm-1": 471, "symmetry": "Bg", "allowed_in": "Raman", "gruneisen_parameter": 0.89, "slope_cm-1_per_GPa": 8.2, "kinetic_energy_and_motion": "F 99%; stretches Sn–F"}, {"frequency_cm-1": 473, "symmetry": "Au", "allowed_in": "infrared", "gruneisen_parameter": 0.88, "slope_cm-1_per_GPa": 8.1, "kinetic_energy_and_motion": "F 99%; stretches Sn–F"}, {"frequency_cm-1": 480, "symmetry": "Bu", "allowed_in": "infrared", "gruneisen_parameter": 1.09, "slope_cm-1_per_GPa": 10.2, "kinetic_energy_and_motion": "F 100%; stretches Sn–F"}, {"frequency_cm-1": 482, "symmetry": "Bg", "allowed_in": "Raman", "gruneisen_parameter": 0.91, "slope_cm-1_per_GPa": 8.5, "kinetic_energy_and_motion": "F 99%; stretches Sn–F"}, {"frequency_cm-1": 485, "symmetry": "Ag", "allowed_in": "Raman", "gruneisen_parameter": 1.24, "slope_cm-1_per_GPa": 11.7, "kinetic_energy_and_motion": "F 99%; stretches Sn–F"}, {"frequency_cm-1": 491, "symmetry": "Au", "allowed_in": "infrared", "gruneisen_parameter": 0.92, "slope_cm-1_per_GPa": 8.8, "kinetic_energy_and_motion": "F 100%; stretches Sn–F"}, {"frequency_cm-1": 544, "symmetry": "Au", "allowed_in": "infrared", "gruneisen_parameter": 0.68, "slope_cm-1_per_GPa": 7.2, "kinetic_energy_and_motion": "F 84%, Sn 16%; stretches Sn–F"}, {"frequency_cm-1": 546, "symmetry": "Ag", "allowed_in": "Raman", "gruneisen_parameter": 0.8, "slope_cm-1_per_GPa": 8.5, "kinetic_energy_and_motion": "F 84%, Sn 16%; stretches Sn–F"}, {"frequency_cm-1": 547, "symmetry": "Bu", "allowed_in": "infrared", "gruneisen_parameter": 0.8, "slope_cm-1_per_GPa": 8.5, "kinetic_energy_and_motion": "F 84%, Sn 16%; stretches Sn–F"}, {"frequency_cm-1": 547, "symmetry": "Bg", "allowed_in": "Raman", "gruneisen_parameter": 0.68, "slope_cm-1_per_GPa": 7.3, "kinetic_energy_and_motion": "F 83%, Sn 17%; stretches Sn–F"}, {"frequency_cm-1": 552, "symmetry": "Bu", "allowed_in": "infrared", "gruneisen_parameter": 0.68, "slope_cm-1_per_GPa": 7.3, "kinetic_energy_and_motion": "F 86%; stretches Sn–F"}, {"frequency_cm-1": 556, "symmetry": "Ag", "allowed_in": "Raman", "gruneisen_parameter": 0.78, "slope_cm-1_per_GPa": 8.4, "kinetic_energy_and_motion": "F 84%, Sn 16%; stretches Sn–F"}, {"frequency_cm-1": 559, "symmetry": "Bg", "allowed_in": "Raman", "gruneisen_parameter": 0.94, "slope_cm-1_per_GPa": 10.2, "kinetic_energy_and_motion": "F 84%, Sn 16%; stretches Sn–F"}, {"frequency_cm-1": 560, "symmetry": "Au", "allowed_in": "infrared", "gruneisen_parameter": 0.97, "slope_cm-1_per_GPa": 10.6, "kinetic_energy_and_motion": "F 84%, Sn 15%; stretches Sn–F"}, {"frequency_cm-1": 568, "symmetry": "Bu", "allowed_in": "infrared", "gruneisen_parameter": 0.64, "slope_cm-1_per_GPa": 7.0, "kinetic_energy_and_motion": "F 85%, Sn 15%; stretches Sn–F"}, {"frequency_cm-1": 570, "symmetry": "Ag", "allowed_in": "Raman", "gruneisen_parameter": 0.59, "slope_cm-1_per_GPa": 6.6, "kinetic_energy_and_motion": "F 81%, Sn 19%; stretches Sn–F"}, {"frequency_cm-1": 585, "symmetry": "Bu", "allowed_in": "infrared", "gruneisen_parameter": 0.69, "slope_cm-1_per_GPa": 7.8, "kinetic_energy_and_motion": "F 96%; stretches Sn–F"}, {"frequency_cm-1": 613, "symmetry": "Bu", "allowed_in": "infrared", "gruneisen_parameter": 0.62, "slope_cm-1_per_GPa": 7.4, "kinetic_energy_and_motion": "F 100%; stretches Sn–F"}, {"frequency_cm-1": 614, "symmetry": "Au", "allowed_in": "infrared", "gruneisen_parameter": 0.58, "slope_cm-1_per_GPa": 6.9, "kinetic_energy_and_motion": "F 97%; stretches Sn–F"}, {"frequency_cm-1": 626, "symmetry": "Bg", "allowed_in": "Raman", "gruneisen_parameter": 0.69, "slope_cm-1_per_GPa": 8.4, "kinetic_energy_and_motion": "F 96%; stretches Sn–F"}, {"frequency_cm-1": 634, "symmetry": "Ag", "allowed_in": "Raman", "gruneisen_parameter": 0.66, "slope_cm-1_per_GPa": 8.2, "kinetic_energy_and_motion": "F 99%; stretches Sn–F"}, {"frequency_cm-1": 641, "symmetry": "Bg", "allowed_in": "Raman", "gruneisen_parameter": 0.54, "slope_cm-1_per_GPa": 6.7, "kinetic_energy_and_motion": "F 85%; stretches Sn–F"}, {"frequency_cm-1": 652, "symmetry": "Au", "allowed_in": "infrared", "gruneisen_parameter": 0.69, "slope_cm-1_per_GPa": 8.7, "kinetic_energy_and_motion": "F 84%, Sn 15%; stretches Sn–F"}], "bulk_modulus_GPa": 51, "percent_change_of_axes_for_1_percent_of_volume": {"a": 0.31, "b": 0.54, "c": 0.14}}, "ground_state": {"method": "r²SCAN", "program": "dft", "energy_above_hull_meV_per_atom": 0, "magnetic_order": "none"}, "notes_on_the_results": {"notes": ["The lines at 62 and 70 cm⁻¹ move too unevenly on the two sides to have a single slope. Squeezing and stretching give Grüneisen parameters of 4.63 and 0.89 at 62 cm⁻¹; 3.27 and 1.12 at 70 cm⁻¹. Any other figure for such a line is the mean of the two sides', and counts as no value.", "A separate calculation of its harmonic spectrum, by frozen waves, found no imaginary mode at its own wavevectors."]}, "run_times": {"this_property": ["r²SCAN relaxation in a fixed cell, 7 runs (36 atoms, 80 k-points): from 33 s (3 steps) to 51 s (5 steps) on 16 vCPUs (AMD EPYC), summing to 5.0 min.", "r²SCAN DFPT Γ-point phonons with their ground state, 3 runs (36 atoms, 24 k-points): 96 s to 3.1 min each on 16 vCPUs, summing to 6.5 min.", "Together these used 3.1 vCPU-hours."]}}